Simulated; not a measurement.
{"formula": "Ca2MnPd3As4", "space_group": "P-4m2", "property": "plasma frequency and Fermi velocity", "method": {"name": "r²SCAN", "program": "The DFT code and BoltzTraP2 26.3.1", "known_error": "In our tests on 28 metals, its plasma frequencies missed the measured ones by 13% in the median and were mostly too high, most of all in the magnets Fe and FeSn, at 1.7 and 2.6 times the measured."}, "notes": ["BoltzTraP2 interpolated the bands from 1616 irreducible k-points. The sums over the Fermi surface are at 300 K, without spin–orbit coupling, averaged over magnetic domains. The plasma frequency is Drude's, unscreened. All electrons are taken to have one mean free path λ, which isn't calculated. Correlations that make electrons heavier are left out.", "These are the figures of the magnetic order that is given, and can change much with that order.", "The remaining notes are on the crystal's structure and ground state.", "A non-collinear magnetic order, of which none was calculated, may be lower.", "r²SCAN can give a metal moments that are too large, or that the real one lacks, and can choose the wrong order."], "caution": "The crystal's structure or ground state is in some doubt; see the notes after the results.", "structure": {"cell": {"a": 4.202, "c": 10.833}, "sites": [["Ca", "2g", 0, 0.5, 0.2513], ["Mn", "1a", 0, 0, 0], ["Pd", "1b", 0.5, 0.5, 0], ["Pd", "2g", 0, 0.5, 0.6331], ["As", "1c", 0.5, 0.5, 0.5], ["As", "1d", 0, 0, 0.5], ["As", "2g", 0, 0.5, 0.8613]], "relaxed_in": "r²SCAN", "starting_structure": "a calculated one from the Alexandria database"}, "values": {"plasma_frequency_eV": 2.55, "rms_fermi_velocity_1e5_m_per_s": 3.46, "resistivity_times_mean_free_path_1e-16_ohm_m2": 29.5, "lowest_plasma_frequency_eV": 1.63, "highest_plasma_frequency_eV": 2.91, "resistivity_times_mean_free_path_along_best_axis_1e-16_ohm_m2": 23.2, "resistivity_times_mean_free_path_along_worst_axis_1e-16_ohm_m2": 65.3}, "ground_state": {"method": "r²SCAN", "program": "dft", "energy_above_hull_meV_per_atom": 51, "magnetic_order": "antiferromagnetic"}, "notes_on_the_results": {"notes": ["The plasma frequency is 2.91 eV in the ab plane and 1.63 along c, with a root mean square of 2.55. On their own k-mesh, these sums have 0.40 states per eV and atom at the Fermi level.", "The resistivity times λ is 23.2 × 10⁻¹⁶ Ω m² in the ab plane and 65.3 along c, with a harmonic mean of 29.5.", "The remaining notes are on the crystal's structure and ground state.", "In its magnetic order, a distortion strains the crystal by up to 0.6% and shifts atoms by up to 0.03 Å, which is averaged out in the structure that is given."]}, "run_times": {"this_property": ["r²SCAN single point with band energies, 14 runs (20 atoms, 288 k-points, spin-polarised): from 81 s (bands at 45 k-points) to 5.1 min (bands at 320 k-points) on 16 vCPUs (AMD EPYC), summing to 52 min.", "BoltzTraP2, band interpolation and Boltzmann transport, 5 runs (20 atoms): from 4 s (14 bands, 45 irreducible k-points) to 23 s (18 bands, 1,616 irreducible k-points) on 4 vCPUs (AMD EPYC), summing to 46 s.", "Together these used 14 vCPU-hours."]}}